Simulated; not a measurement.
{"film": "amorphous In–Ga–Zn oxide (In:Ga:Zn = 1:3:6)", "defect": "a doubly ionised oxygen vacancy", "series": "Oxygen vacancies in whole cells of amorphous In–Ga–Zn oxides, from film to film", "method": "Plane-wave PAW DFT in our DFT code, at the one k-point (¼, ¼, ¼) and at the film's own fixed lattice. r²SCAN found the structures, with the middle of a smooth cutoff at 330 eV in the searches and then at 540 eV. HSE06, DD-PBE0 and HISS are single points at those structures, at 510 eV. DD-PBE0 has 1/ε∞ = 0.288 of exact exchange, by the film's calculated ε∞, and HISS is a double range-separated hybrid. An even number of electrons was relaxed without spin, and then tested for a lower magnetic state in r²SCAN, but not in the hybrids. \"HSE06, relaxed\" has each structure converged again in HSE06. The search alone was at the k-point (½, ½, ½). A site is named by the metals about its O in the perfect film. A vacancy's site is the O's place that is left over when all O are matched to those by the least movement. The vacancy was relaxed at every O, and again with each near O halfway into it. Further starts came from a learned potential, which relaxed nine hard shakes at every O, and annealed the 16 lowest sites for 16 ps at up to 900 K. The neutral vacancy was relaxed at every O and about the lowest ionised forms, with metals drawn together, but had no anneal of its own, which may raise the level. A neutral form counts only if it keeps its electrons, though one that gives them to the conduction band may lie lower. A minimum or a hop wasn't kept if its atoms that move over 0.5 Å (16 or more, for a neutral form) form a chain across the cell, and so join their own images. A glass can relax for good when it's disturbed. So at low or limiting minima the defect was undone and the film relaxed, and any gain of over 0.05 eV was added back there, and at each minimum that is nearer to that film than to the first. That test can miss a gain, so a low site may still owe some of its depth to one. It can also find a gain that a form hadn't taken, which puts that form too high. A vacancy's O was put back in its own place and in other holes, 24 of them for the lowest sites. Hops between those minima were then tried in rounds, the likeliest to carry the flow first, by nudged elastic bands, and each saddle was converged and relaxed down both sides. It gets the lesser of their gains, and lies no lower than either. A converged elastic band also joins its own ends, at its top, and a low one that failed to was run longer, with twice the images. A band can step over a narrow saddle or a gain, or pass through a minimum or a hop that spans the cell, and so may join its ends too low. A minimum's chain across the cell was counted from the first film. But once the search had ended, up to two refused minima of charge +2 were tested further, if they lay over 0.05 eV under the lowest and had no chain as counted from a film that had relaxed for good. Each was kept if it stayed that low after more tests for a gain, and also after allowing for its change against plain vacancies in a cell four times as large. A gain that those tests found was also added back at any kept minimum that is nearer to its film than to every earlier one. The long-range barrier is the top of the lowest way that was found from a site to its own periodic image, over the cell's lowest site, without the zero-point energy. The diffusivity D is that of one defect in equilibrium on the whole periodic network, as the mean of three axes. The search aims at the lowest way in any direction, so D is often that of one channel, which repeats from cell to cell. Rates are from harmonic transition-state theory with quantum modes and no thermal expansion, times Skodje and Truhlar's tunnelling factor for a parabolic barrier. A prefactor is one saddle's rate divided by exp(−barrier/kT), so it includes the zero-point energy, which the barrier leaves out. Every method's rate has r²SCAN's prefactor, in which any other mode within 15 cm⁻¹ of zero counts as 15. The modes are the whole cell's, at the search's settings. A site's share of the time includes its vibrations' free energy, and a rate from the lowest site counts only for that site's share. Only the sites and saddles that matter most were converged at 540 eV, and have their own hybrids and modes. The rest keep the search's energies, moved as those moved on average, though a hybrid can reorder them by a few tenths of an eV. A linear fit of ours, of the hybrids' energies to interatomic distances, then picked any further minima of charge +2 that a hybrid might put under the lowest, and up to three of those were converged too. One was passed over if it lay in another relaxed film, or if its own or a neighbour's undoing showed a gain in r²SCAN, or by that fit one of over half its depth in a hybrid. No value is the fit's. It also picked saddles to converge, where their assumed heights made a hybrid's way across seem too low or too high. A step's free energy is never taken as lower than that of either end. Where unconverged minima more than halved D in that way, the weightiest were converged too. A missed hop would make D too low, and a missed deeper site too high. A real film also has rarer and deeper sites than one cell, and other defects that trap, so fewer defects should move more slowly there. A formation energy has the Fermi level at the same method's conduction edge, with the atoms at rest, counts O from ½O₂ and H from ½H₂, and has Kumagai and Oba's correction for a charge's images, as the mean over the cell's converged structures at that charge. The level is the Fermi level at which the lowest forms that were found at the two charges tie, wherever they lie in the cell. It's counted from that edge, so one in the gap is negative. D is the vacancy's, as the net flow of O that it carries, and not a tracer's. D at the edge is for the Fermi level at the conduction edge, if the ionised vacancy freely becomes the cell's lowest neutral one, which is assumed not to move. That one's hops would raise it, and a lower neutral form would lower it. It leaves out the charge +1, and the change in vibrations between those two. In, Ga and Zn count as bonded to O within 2.65, 2.35 and 2.5 Å, and to H within 2.45, 2.2 and 2.25. A bond to O is broken or made if it passes that by 0.15 Å on both sides. Each quantity is over those cells that have it. Without the gains that were added back, r²SCAN's mean barrier in the search would be 1.56 eV and not 1.47.", "film's_making": "The film is modelled by 8 cubic, periodic and stoichiometric cells of 154 atoms, with no surface and no hydrogen of their own. A learned potential cooled each from a melt, at 10 K/ps from 1,900 to 700 K, at no pressure. r²SCAN relaxed the cells to zero pressure, though a cube keeps a shear stress of about 1 GPa, and aged them: it put a vacancy (neutral, and +2) or a proton at each O, or a hydride beside each metal atom, relaxed, undid that and relaxed again, and kept any form that was over 0.04 eV lower with no O–O or metal–metal bond. A wider search can still find lower ones. A sputtered or ALD film isn't made so, and its structure may differ.", "known_errors": {"sites": "In six cells of different compositions, r²SCAN's search for the ionised vacancy went on with more starts at every O, about 65% more hops and a longer anneal at 1,000 K, which lowered the lowest site in two, by 0.05 and 0.15 eV (2 and 10% of the long-range barrier). None of those cells was of lowered density. A minimum that is nearer to several relaxed films than to the first takes the greatest of their gains, which may be too much. At the search's own sites every method takes r²SCAN's gain, which the lowest has in about a third of the cells. Some of a site's depth in a hybrid may be a gain of the film's that r²SCAN lacks. The remaining tests were of defects at single sites in such films. Forms in five compositions were relaxed again in cells eight times as large, in r²SCAN at the lower cutoff and with no new search. Some bare vacancies then gave their electrons to the band, and fell by 0.4 to 1.5 eV (30% of r²SCAN's gap or more), so the small cell can hold forms that a film wouldn't. They were all three neutral ones whose filled level lay within 0.3 eV of the conduction edge, three of 13 from there to 0.7, and seven of nine at +1 within 0.6, but none of 13 deeper forms. With electrons kept at the defect, 39 levels moved by 0.05 eV (root mean square; 4% of that gap), and 81 formation energies by 0.06, but 20 others, in which more than five atoms move over 0.5 Å, by 0.18 (15%). At the same structures, 16 r²SCAN levels differed in VASP by 0.04 eV, and 40 formation energies by 0.07 (root mean squares; 3 and 5% of the gap). From each method's conduction edge, 29 levels lay on average 0.57 eV higher in r²SCAN than in the RPA with G₀W₀'s edge, and 0.40 higher in HSE06 (19 and 14% of G₀W₀'s gap). DD-PBE0's and HISS's differed from the RPA's by 2 and 5% of it (root mean squares), though their gaps are 17% wider.", "diffusion": "An ionised vacancy's change fills much of so small a cell, so one cell's figures are rough. In six cells of different compositions, r²SCAN's search went on with more starts at every O, about 65% more hops and a longer anneal at 1,000 K. That found a lower way across in three, by 0.10 to 0.32 eV, and moved the barrier by 0.13 eV (root mean square; 9%) and D at 300 °C by 0.9 of a decade. In 12 cells the lowest site and the two weightiest saddles were converged again in a cell eight times as large, in r²SCAN at the lower cutoff and with no new search. The heights of 19 saddles moved by 0.27 eV (root mean square; 19% of the mean barrier), and by up to 0.8, while 5 didn't converge. None of those cells was of lowered density. A minimum that is nearer to several relaxed films than to the first takes the greatest of their gains, which may be too much. At the search's own sites every method takes r²SCAN's gain, which the lowest has in about a third of the cells. Some of a site's depth in a hybrid may be a gain of the film's that r²SCAN lacks. The remaining tests were of single hops in such films. At the full cutoff and with opposite finite differences, 12 hops' r²SCAN prefactors moved by 0.08 of a decade (root mean square; 20%), but the harmonic approximation itself wasn't tested. At the same structures, 31 r²SCAN barriers differed in VASP by 0.05 eV (root mean square; 6%). Against the RPA at the same structures, 36 barriers of defects with H were on average 12% lower in r²SCAN, and 7 to 8% in HSE06 and DD-PBE0, while HISS's scattered by 12%. For 24 of bare vacancies, the root mean square difference was 5% in HSE06 and DD-PBE0, 10% in r²SCAN and 14% in HISS."}, "lab_check": {"sites": "We found no measured thermodynamic level or formation energy of this defect in an amorphous film, so those and their trends with composition are unchecked. In crystalline ZnO, each method makes the vacancy deep, with no stable +1 charge, as is observed. Its filled level's depth there was 32% (1.0 eV) less than its absorption peak's energy in HSE06, which misses our bar of 0.8 eV, and 9 to 11% less in DD-PBE0 and HISS. With no bar set, 53 neutral vacancies' filled levels in amorphous InGaZnO₄ were compared with the mean optical depths of states in two sorts of transistor, which were put down to vacancies only by comparison with DFT. On average HSE06's were 17 and 31% too shallow, DD-PBE0's 36 and 13% too deep, and HISS's within 15%. HSE06's gap of amorphous InGaZnO₄ is 21% under measured ones, and DD-PBE0's and HISS's are 8 to 9% over.", "diffusion": "We found no measured barrier or rate that is known to be this defect's, so these values are unchecked. Models of films' anneals and transistors' drift that were built on like calculations have missed their tests against measurements."}, "density_g/cm³": 5.44, "cells": 8, "the level (+2/0) between a cell's lowest forms, from the conduction edge, in eV": {"cells": 8, "mean": {"r²SCAN": 0.2, "HSE06": -0.05, "DD-PBE0": -0.49, "HISS": -0.31, "HSE06, relaxed": -0.08}, "standard_deviation": {"r²SCAN": 0.12, "HSE06": 0.12, "DD-PBE0": 0.12, "HISS": 0.15, "HSE06, relaxed": 0.12}, "least": {"r²SCAN": 0.05, "HSE06": -0.21, "DD-PBE0": -0.65, "HISS": -0.51, "HSE06, relaxed": -0.23}, "most": {"r²SCAN": 0.33, "HSE06": 0.18, "DD-PBE0": -0.22, "HISS": 0.04, "HSE06, relaxed": 0.16}}, "a cell's lowest formation energy at charge +2, with the Fermi level at the conduction edge, in eV": {"cells": 8, "mean": {"r²SCAN": 2.37, "HSE06": 2.64, "DD-PBE0": 3.57, "HISS": 3.49, "HSE06, relaxed": 2.69}, "standard_deviation": {"r²SCAN": 0.25, "HSE06": 0.24, "DD-PBE0": 0.24, "HISS": 0.28, "HSE06, relaxed": 0.25}, "least": {"r²SCAN": 2.03, "HSE06": 2.27, "DD-PBE0": 3.16, "HISS": 2.95, "HSE06, relaxed": 2.31}, "most": {"r²SCAN": 2.75, "HSE06": 3.01, "DD-PBE0": 3.92, "HISS": 3.83, "HSE06, relaxed": 3.04}}, "a cell's lowest formation energy at charge 0, with the Fermi level at the conduction edge, in eV": {"cells": 8, "mean": {"r²SCAN": 2.77, "HSE06": 2.53, "DD-PBE0": 2.59, "HISS": 2.86, "HSE06, relaxed": 2.52}, "standard_deviation": {"r²SCAN": 0.13, "HSE06": 0.14, "DD-PBE0": 0.15, "HISS": 0.2, "HSE06, relaxed": 0.14}, "least": {"r²SCAN": 2.57, "HSE06": 2.3, "DD-PBE0": 2.34, "HISS": 2.62, "HSE06, relaxed": 2.3}, "most": {"r²SCAN": 2.93, "HSE06": 2.74, "DD-PBE0": 2.82, "HISS": 3.18, "HSE06, relaxed": 2.74}}, "the long-range barrier at charge +2, in eV": {"cells": 8, "mean": {"r²SCAN": 1.48, "HSE06": 1.53, "DD-PBE0": 1.58, "HISS": 1.76, "HSE06, relaxed": 1.53}, "standard_deviation": {"r²SCAN": 0.3, "HSE06": 0.32, "DD-PBE0": 0.34, "HISS": 0.43, "HSE06, relaxed": 0.31}, "least": {"r²SCAN": 1.04, "HSE06": 1.08, "DD-PBE0": 1.11, "HISS": 1.06, "HSE06, relaxed": 1.08}, "most": {"r²SCAN": 1.86, "HSE06": 1.94, "DD-PBE0": 2.01, "HISS": 2.28, "HSE06, relaxed": 1.94}}, "D's activation energy from 100 to 400 °C, in eV": {"cells": 8, "mean": {"r²SCAN": 1.46, "HSE06": 1.51, "DD-PBE0": 1.54, "HISS": 1.71, "HSE06, relaxed": 1.51}, "standard_deviation": {"r²SCAN": 0.29, "HSE06": 0.29, "DD-PBE0": 0.31, "HISS": 0.42, "HSE06, relaxed": 0.29}, "least": {"r²SCAN": 1.05, "HSE06": 1.11, "DD-PBE0": 1.13, "HISS": 1.01, "HSE06, relaxed": 1.11}, "most": {"r²SCAN": 1.87, "HSE06": 1.87, "DD-PBE0": 1.91, "HISS": 2.24, "HSE06, relaxed": 1.88}}, "the formation energy at charge +2 at the top of the lowest way of hops across a cell, with the Fermi level at the conduction edge, in eV": {"cells": 8, "mean": {"r²SCAN": 3.85, "HSE06": 4.17, "DD-PBE0": 5.15, "HISS": 5.25, "HSE06, relaxed": 4.22}, "standard_deviation": {"r²SCAN": 0.4, "HSE06": 0.4, "DD-PBE0": 0.41, "HISS": 0.42, "HSE06, relaxed": 0.4}, "least": {"r²SCAN": 3.28, "HSE06": 3.67, "DD-PBE0": 4.64, "HISS": 4.73, "HSE06, relaxed": 3.7}, "most": {"r²SCAN": 4.34, "HSE06": 4.67, "DD-PBE0": 5.69, "HISS": 5.8, "HSE06, relaxed": 4.71}}, "log10 of D, in cm²/s, at 100 °C": {"cells": 8, "mean": {"r²SCAN": -21.1, "HSE06": -21.8, "DD-PBE0": -22.2, "HISS": -24.3, "HSE06, relaxed": -21.8}, "standard_deviation": {"r²SCAN": 4.0, "HSE06": 3.9, "DD-PBE0": 4.0, "HISS": 5.1, "HSE06, relaxed": 3.9}}, "log10 of D, in cm²/s, at 200 °C": {"cells": 8, "mean": {"r²SCAN": -17.0, "HSE06": -17.5, "DD-PBE0": -17.8, "HISS": -19.4, "HSE06, relaxed": -17.5}, "standard_deviation": {"r²SCAN": 3.1, "HSE06": 3.1, "DD-PBE0": 3.2, "HISS": 3.9, "HSE06, relaxed": 3.1}}, "log10 of D, in cm²/s, at 300 °C": {"cells": 8, "mean": {"r²SCAN": -14.3, "HSE06": -14.7, "DD-PBE0": -14.9, "HISS": -16.2, "HSE06, relaxed": -14.6}, "standard_deviation": {"r²SCAN": 2.6, "HSE06": 2.6, "DD-PBE0": 2.6, "HISS": 3.2, "HSE06, relaxed": 2.6}}, "log10 of D, in cm²/s, at 400 °C": {"cells": 8, "mean": {"r²SCAN": -12.4, "HSE06": -12.7, "DD-PBE0": -12.9, "HISS": -14.0, "HSE06, relaxed": -12.7}, "standard_deviation": {"r²SCAN": 2.3, "HSE06": 2.3, "DD-PBE0": 2.3, "HISS": 2.7, "HSE06, relaxed": 2.2}}, "log10 of D at the edge, in cm²/s, at 100 °C": {"cells": 8, "mean": {"r²SCAN": -21.1, "HSE06": -23.6, "DD-PBE0": -35.2, "HISS": -32.6, "HSE06, relaxed": -24.3}, "standard_deviation": {"r²SCAN": 4.0, "HSE06": 5.2, "DD-PBE0": 5.4, "HISS": 5.7, "HSE06, relaxed": 5.0}}, "log10 of D at the edge, in cm²/s, at 200 °C": {"cells": 8, "mean": {"r²SCAN": -17.0, "HSE06": -18.8, "DD-PBE0": -27.9, "HISS": -25.8, "HSE06, relaxed": -19.3}, "standard_deviation": {"r²SCAN": 3.2, "HSE06": 4.1, "DD-PBE0": 4.3, "HISS": 4.5, "HSE06, relaxed": 3.9}}, "log10 of D at the edge, in cm²/s, at 300 °C": {"cells": 8, "mean": {"r²SCAN": -14.3}, "standard_deviation": {"r²SCAN": 2.6, "HSE06": 3.4, "DD-PBE0": 3.6, "HISS": 3.8, "HSE06, relaxed": 3.3}}, "log10 of D at the edge, in cm²/s, at 400 °C": {"cells": 8, "mean": {"r²SCAN": -12.4, "HSE06": -13.6, "DD-PBE0": -19.8, "HISS": -18.4, "HSE06, relaxed": -13.9}, "standard_deviation": {"r²SCAN": 2.3, "HSE06": 2.9, "DD-PBE0": 3.1, "HISS": 3.3, "HSE06, relaxed": 2.8}}, "r²SCAN's_energy_at_charge_+2_after_a_plain_relaxation,_over_its_cell's_mean,_by_the_metals_about_the_O_eV": {"In2GaZn": "-0.37, with a standard deviation of 0.76 over 9 sites", "InZn2": "-0.32, with a standard deviation of 0.50 over 18 sites", "Zn3": "-0.31, with a standard deviation of 0.62 over 12 sites", "InZn3": "-0.30, with a standard deviation of 0.62 over 46 sites", "In2Zn2": "-0.17, with a standard deviation of 0.52 over 21 sites", "InGa2Zn": "-0.16, with a standard deviation of 0.68 over 13 sites", "Zn4": "-0.11, with a standard deviation of 0.61 over 49 sites", "InGaZn": "-0.09, with a standard deviation of 0.69 over 53 sites", "InGaZn2": "-0.06, with a standard deviation of 0.71 over 62 sites", "GaZn2": "0.03, with a standard deviation of 0.60 over 99 sites", "Ga3": "0.03, with a standard deviation of 0.63 over 12 sites", "GaZn3": "0.04, with a standard deviation of 0.66 over 116 sites", "Ga2Zn2": "0.25, with a standard deviation of 0.95 over 38 sites", "Ga2Zn": "0.34, with a standard deviation of 0.73 over 87 sites", "InGa2": "0.43, with a standard deviation of 0.75 over 11 sites"}}